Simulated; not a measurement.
{"formula": "Zr5SbP2", "space_group": "I4/mcm", "property": "relaxed structure and formation energy", "method": {"name": "r²SCAN", "program": "dft", "known_error": "On compounds other than oxides and halides in our tests, it missed measured formation enthalpies by 0.06 eV per atom and volumes by 1.6% on average. Its competing phases and elements may have used any of our builds. Put on one zero, their energies agreed within 0.13 meV per atom in nine of ten, but about one magnetic run in fifty ended in another state."}, "notes": ["A learned potential took the relaxation's first steps, and DFT finished it. No distortion of lower symmetry was looked for, except any that an order of spins or orbitals brings, so the crystal may be unstable against one.", "The values with spin–orbit coupling rest on a further run, with no atom moved. All the others leave it out.", "The hull is built from a list of measured and predicted phases of these elements, in the same method. Most of those were relaxed by a learned potential and then loosely by DFT, which in a few left the potential's cell as it was.", "In our tests the cohesive energies of 22 transition metals missed by 0.4 eV per atom on average, and a compound carries its elements' errors in proportion.", "The states at the Fermi level are averaged over about 0.1 eV.", "A label such as Zr1 counts that element's sites, in the structure's order.", "Our list of phases has no other structure of this formula, so none was compared."], "values": {"formation_energy_eV_per_atom": -1.194, "energy_above_hull_meV_per_atom": 0, "cohesive_energy_eV_per_atom": 5.92, "band_gap_eV": 0.0, "states_at_fermi_level_per_eV_per_atom": 0.45, "unenhanced_sommerfeld_coefficient_mJ_per_K2_per_mol_of_atoms": 1.05, "density_g_per_cm3": 6.81, "volume_Å3_per_atom": 19.51, "magnetic_order": "none", "formation_energy_with_spin_orbit_eV_per_atom": -1.194, "band_gap_with_spin_orbit_eV": 0.0, "states_at_fermi_level_with_spin_orbit_per_eV_per_atom": 0.45, "dimensions_of_bonding": 3, "is_polar": false, "nearest_neighbours_Å": {"Zr–P": 2.65, "Zr–Sb": 3.0}, "neighbours": {"Zr1": "4 P at 2.71 Å, 2 Sb at 3.16 Å and 8 Zr at 3.18 Å", "Zr2": "3 P (1 at 2.65 and 2 at 2.75 Å), 2 Sb at 3.00 Å and 11 Zr at 3.13 to 3.75 Å", "Sb": "10 Zr (8 at 3.00 and 2 at 3.16 Å)", "P": "8 Zr (2 at 2.65, 2 at 2.71 and 4 at 2.75 Å) and 1 P at 2.84 Å"}, "lowest_mixture_of_other_formulas": [{"formula": "Zr6Sb2P", "space_group": "P-62m", "share_of_atoms": 0.482, "formation_energy_eV_per_atom": -0.907, "structure_is_by_analogy": true}, {"formula": "Zr3P2", "space_group": "Pnma", "share_of_atoms": 0.446, "formation_energy_eV_per_atom": -1.387, "structure_is_by_analogy": true}, {"formula": "Zr2SbP", "space_group": "P6_3/mmc", "share_of_atoms": 0.071, "formation_energy_eV_per_atom": -1.289, "structure_is_from": "the Materials Project"}], "energy_above_that_mixture_meV_per_atom": -46}, "structure": {"cell": {"a": 7.031, "c": 12.626}, "sites": [["Zr", "4c", 0, 0, 0], ["Zr", "16l", 0.1576, 0.6576, 0.1394], ["Sb", "4a", 0, 0, 0.25], ["P", "8h", 0.3574, 0.8574, 0]], "relaxed_in": "r²SCAN", "before_relaxation": {"source": "a guess, made by putting other elements into another crystal's structure, and relaxing or resizing it with learned potentials", "space_group": "I4/mcm", "cell": {"a": 7.06, "c": 12.673}, "sites": [["Zr", "4c", 0, 0, 0], ["Zr", "16l", 0.1573, 0.6573, 0.138], ["Sb", "4a", 0, 0, 0.25], ["P", "8h", 0.3565, 0.8565, 0]]}}, "notes_on_the_results": {"notes": ["Through its 4 P, Zr1 shares edges with 8 Zr, and corners with 12 Zr (Zr–P–Zr 134 to 137°). Through its 3 P, Zr2 shares a face with 1 Zr, edges with 4 Zr, and corners with 10 Zr (Zr–P–Zr 88 to 144°). That count leaves out Sb.", "The formation energy is relative to ω-Zr (lower in r²SCAN than its usual form), rhombohedral Sb and black P (measured enthalpies usually start from red P or else from white P, which lies higher).", "The relaxed crystal is itself among the listed phases, one built by analogy with a form of Zr₅Ge₂Sb.", "No lower state came from starting with parallel spins."]}, "run_times": {"relaxation_and_ground_state": ["The learned potential PET-MAD, first guess at the structure, which DFT may not use (16 atoms): 9 s on 4 vCPUs (Intel Xeon).", "r²SCAN single point, 5 runs (16 atoms): from 9 s (5×5×5 k-mesh, light settings) to 20 s (288 k-points) on 4 vCPUs (AMD EPYC), summing to 77 s.", "r²SCAN relaxation (16 atoms, 147 k-points, 7 steps): 14 s on 16 vCPUs (AMD EPYC).", "r²SCAN single point with band energies (16 atoms, 144 k-points, bands at 90 k-points): 12 s on 16 vCPUs (AMD EPYC).", "r²SCAN single point with density of states (16 atoms, 75 k-points, 600-point k-mesh for the density of states): 12 s on 16 vCPUs (AMD EPYC).", "r²SCAN+SOC single point with density of states (16 atoms, 75 k-points, 600-point k-mesh for the density of states): 26 s on 16 vCPUs (AMD EPYC).", "Together these used 23 vCPU-minutes."]}}